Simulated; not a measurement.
{"formula": "Y5SbTe5", "space_group": "C2/m", "property": "band gap", "method": {"name": "HSE06, without phonons or spin–orbit coupling, but for the values that name the coupling", "program": "dft", "known_error": "In our tests HSE06 closed several narrow gaps, of up to 0.3 eV, and an optical one of 0.75 eV. A zero can also be false where the real crystal has a lower symmetry."}, "notes": ["The calculation keeps the crystal's symmetry, so it could miss a gap that needs orbitals or charges to order, or atoms to pair."], "structure": {"cell": {"a": 13.679, "b": 6.145, "c": 8.643, "beta": 108.38}, "sites": [["Y", "2a", 0, 0, 0], ["Y", "4i", 0.3368, 0, 0.1689], ["Y", "4i", 0.3374, 0, 0.6684], ["Sb", "2b", 0, 0.5, 0], ["Te", "2d", 0, 0.5, 0.5], ["Te", "4i", 0.1648, 0, 0.3372], ["Te", "4i", 0.1658, 0, 0.8289]], "relaxed_in": "r²SCAN+rVV10", "starting_structure": "a calculated one from the Alexandria database"}, "values": {"band_gap_eV": 0.0, "band_gap_with_spin_orbit_eV": 0.0}, "ground_state": {"method": "r²SCAN+rVV10", "program": "dft", "energy_above_hull_meV_per_atom": 0, "band_gap_eV": 0.0, "band_gap_with_spin_orbit_eV": 0.0, "magnetic_order": "none"}, "notes_on_the_results": {"notes": ["When HSE06 is made self-consistent with spin–orbit coupling, there is still no gap."]}, "run_times": {"this_property": ["HSE06 single point with band energies (11 atoms, 48 k-points, bands at 8 k-points): 36 s on 16 vCPUs (AMD EPYC).", "r²SCAN+SOC single point with band energies (11 atoms, 96 k-points, with a search for the band edges over many further k-points): 75 s on 16 vCPUs (AMD EPYC).", "HSE06+SOC single point with band energies (11 atoms, 48 k-points, bands at 3 k-points): 3.0 min on 32 vCPUs (AMD EPYC).", "r²SCAN single point (11 atoms, 30 k-points): 10 s on 4 vCPUs (AMD EPYC).", "r²SCAN single point (11 atoms, 288 k-points): 14 s on 16 vCPUs (AMD EPYC).", "r²SCAN single point with band energies (11 atoms, 162 k-points, bands at 199 k-points): 21 s on 16 vCPUs (AMD EPYC).", "Together these used 2.3 vCPU-hours."]}}